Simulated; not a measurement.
{"formula": "Mg5Ga", "space_group": "Cmmm", "property": "plasma frequency and Fermi velocity", "method": {"name": "r²SCAN", "program": "The DFT code and BoltzTraP2 26.3.1", "known_error": "In our tests on 28 metals, its plasma frequencies missed the measured ones by 13% in the median and were mostly too high, most of all in the magnets Fe and FeSn, at 1.7 and 2.6 times the measured."}, "notes": ["BoltzTraP2 interpolated the bands from 1782 irreducible k-points. The sums over the Fermi surface are at 300 K, without spin–orbit coupling. The plasma frequency is Drude's, unscreened. All electrons are taken to have one mean free path λ, which isn't calculated. Correlations that make electrons heavier are left out."], "structure": {"cell": {"a": 4.394, "b": 13.042, "c": 4.389}, "sites": [["Mg", "2a", 0, 0, 0], ["Mg", "4i", 0, 0.3378, 0], ["Mg", "4j", 0, 0.1597, 0.5], ["Ga", "2c", 0.5, 0, 0.5]], "relaxed_in": "r²SCAN", "starting_structure": "a calculated one from the Alexandria database"}, "values": {"plasma_frequency_eV": 7.39, "rms_fermi_velocity_1e5_m_per_s": 10.9, "resistivity_times_mean_free_path_1e-16_ohm_m2": 10.1, "lowest_plasma_frequency_eV": 7.33, "highest_plasma_frequency_eV": 7.48, "resistivity_times_mean_free_path_along_best_axis_1e-16_ohm_m2": 9.99, "resistivity_times_mean_free_path_along_worst_axis_1e-16_ohm_m2": 10.2}, "ground_state": {"method": "r²SCAN", "program": "dft", "energy_above_hull_meV_per_atom": 41, "magnetic_order": "none"}, "notes_on_the_results": {"notes": ["The plasma frequency is 7.48 eV along b, 7.35 along a and 7.33 along c, with a root mean square of 7.39. On their own k-mesh, these sums have 0.37 states per eV and atom at the Fermi level.", "The resistivity times λ is 9.99 × 10⁻¹⁶ Ω m² along b, 10.2 along c and 10.2 along a, with a harmonic mean of 10.1."]}, "run_times": {"this_property": ["r²SCAN single point with band energies (6 atoms, 324 k-points, bands at 116 k-points): 24 s on 4 vCPUs (Intel Xeon).", "r²SCAN single point with band energies, 6 runs (6 atoms, 324 k-points): from 7 s (bands at 320 k-points) to 50 s (bands at 1,782 k-points) on 16 vCPUs (Intel Xeon), summing to 98 s.", "BoltzTraP2, band interpolation and Boltzmann transport, 4 runs (6 atoms, 6 bands): from 11 s (116 irreducible k-points) to 28 s (1,782 irreducible k-points) on 4 vCPUs (AMD EPYC), summing to 65 s.", "Together these used 32 vCPU-minutes."]}}